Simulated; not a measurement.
{"formula": "Sc11Pt4Au9", "space_group": "Cmmm", "property": "plasma frequency and Fermi velocity", "method": {"name": "r²SCAN", "program": "The DFT code and BoltzTraP2 26.3.1", "known_error": "In our tests on 28 metals, its plasma frequencies missed the measured ones by 13% in the median and were mostly too high, most of all in the magnets Fe and FeSn, at 1.7 and 2.6 times the measured."}, "notes": ["BoltzTraP2 interpolated the bands from 4000 irreducible k-points. The sums over the Fermi surface are at 300 K, without spin–orbit coupling. The plasma frequency is Drude's, unscreened. All electrons are taken to have one mean free path λ, which isn't calculated. Correlations that make electrons heavier are left out."], "values": {"plasma_frequency_eV": 4.01, "rms_fermi_velocity_1e5_m_per_s": 4.33, "resistivity_times_mean_free_path_1e-16_ohm_m2": 14.3, "lowest_plasma_frequency_eV": 3.34, "highest_plasma_frequency_eV": 4.92, "resistivity_times_mean_free_path_along_best_axis_1e-16_ohm_m2": 10.3, "resistivity_times_mean_free_path_along_worst_axis_1e-16_ohm_m2": 19.7}, "structure": {"cell": {"a": 13.512, "b": 20.245, "c": 3.31}, "sites": [["Sc", "2a", 0, 0, 0], ["Sc", "4g", 0.2753, 0, 0], ["Sc", "4i", 0, 0.1692, 0], ["Sc", "4i", 0, 0.3637, 0], ["Sc", "8p", 0.2413, 0.1716, 0], ["Pt", "8q", 0.1524, 0.4034, 0.5], ["Au", "2c", 0.5, 0, 0.5], ["Au", "8q", 0.11, 0.2595, 0.5], ["Au", "8q", 0.1267, 0.0787, 0.5]], "relaxed_in": "r²SCAN", "starting_structure": "a calculated one from the Alexandria database"}, "ground_state": {"method": "r²SCAN", "program": "dft", "energy_above_hull_meV_per_atom": 33, "magnetic_order": "none"}, "notes_on_the_results": {"notes": ["The plasma frequency is 4.92 eV along c, 3.60 along a and 3.34 along b, with a root mean square of 4.01. On their own k-mesh, these sums have 0.62 states per eV and atom at the Fermi level.", "The resistivity times λ is 10.3 × 10⁻¹⁶ Ω m² along c, 16.4 along a and 19.7 along b, with a harmonic mean of 14.3."]}, "run_times": {"this_property": ["r²SCAN single point with band energies, 21 runs (24 atoms, 108 k-points): from 17 s (bands at 36 k-points) to 3.9 min (bands at 483 k-points) on 16 vCPUs, summing to 44 min.", "BoltzTraP2, band interpolation and Boltzmann transport, 5 runs (24 atoms): from 4 s (16 bands, 36 irreducible k-points) to 15 s (17 bands, 1,449 irreducible k-points) on 4 vCPUs (AMD EPYC), summing to 37 s.", "BoltzTraP2, band interpolation and Boltzmann transport (24 atoms, 17 bands, 4,000 irreducible k-points): 57 s on 32 vCPUs (Intel Xeon).", "Together these used 12 vCPU-hours."]}}